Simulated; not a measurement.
{"formula": "GdCoSi", "space_group": "P4/nmm", "property": "relaxed structure and formation energy", "method": {"name": "r²SCAN", "program": "dft", "known_error": "On alloys and other crystals with few anions or none in our tests, it missed measured formation enthalpies by 0.05 eV per atom and volumes by 1.5% on average. Its competing phases and elements may have used one too. Put on one zero, their energies agreed within 0.13 meV per atom in nine of ten, but about one magnetic run in fifty ended in another state."}, "notes": ["A learned potential took the relaxation's first steps, and DFT finished it. No distortion of lower symmetry was looked for, except any that an order of spins or orbitals brings, so the crystal may be unstable against one.", "The hull is built from a list of measured and predicted phases of these elements, in the same method. Most of those were relaxed by a learned potential and then loosely by DFT, which in a few left the potential's cell as it was.", "In our tests the cohesive energies of 22 transition metals missed by 0.4 eV per atom on average, and a compound carries its elements' errors in proportion.", "The states at the Fermi level are averaged over about 0.1 eV.", "r²SCAN puts the magnetic metals Cr, Fe and Co too low in energy beside many of their compounds, so one that has been made can seem unstable, most of all where that element is among its competing phases. In our tests, the formation energies of CoSb, Co₂P, Zr₂Co, HfCo₂, FeGe, FeSi and Cr₃Si lay about 0.1 to 0.2 eV per atom above measured ones, but those of Pt's alloys with Cr or Fe (CrPt₃, FePt, FePt₃ and Fe₃Pt) lay about as far below.", "r²SCAN can choose the wrong magnetic order in a metal."], "structure": {"origin_choice": 2, "cell": {"a": 3.897, "c": 6.926}, "sites": [["Gd", "2c", 0.25, 0.25, 0.3276], ["Co", "2a", 0.75, 0.25, 0], ["Si", "2c", 0.25, 0.25, 0.8231]], "relaxed_in": "r²SCAN", "before_relaxation": {"source": "a calculated one from the Materials Project", "space_group": "P4/nmm", "origin_choice": 2, "cell": {"a": 3.889, "c": 7.022}, "sites": [["Gd", "2c", 0.25, 0.25, 0.3252], ["Co", "2a", 0.75, 0.25, 0], ["Si", "2c", 0.25, 0.25, 0.8253]]}}, "values": {"formation_energy_eV_per_atom": -0.672, "energy_above_hull_meV_per_atom": 0, "cohesive_energy_eV_per_atom": 5.14, "band_gap_eV": 0.0, "states_at_fermi_level_per_eV_per_atom": 0.53, "unenhanced_sommerfeld_coefficient_mJ_per_K2_per_mol_of_atoms": 1.25, "density_g_per_cm3": 7.71, "volume_Å3_per_atom": 17.53, "magnetic_order": "antiferromagnetic", "kind_of_order_is_decided_in_this_method": true, "net_moment_μB_per_formula_unit": 0.0, "dimensions_of_bonding": 3, "is_polar": false, "nearest_neighbours_Å": {"Co–Si": 2.3, "Gd–Si": 2.95}, "neighbours": {"Gd": "6 Si (4 at 2.95, 1 at 3.43 and 1 at 3.49 Å), 4 Co at 2.99 Å and 4 Gd at 3.65 Å", "Co": "4 Si at 2.30 Å, 4 Co at 2.76 Å and 4 Gd at 2.99 Å", "Si": "4 Co at 2.30 Å and 6 Gd (4 at 2.95, 1 at 3.43 and 1 at 3.49 Å)"}, "shortest_distances_of_other_pairs_Å": {"Si–Si": 3.69}, "lowest_mixture_of_other_formulas": [{"formula": "GdCo2Si2", "space_group": "I4/mmm", "share_of_atoms": 0.476, "formation_energy_eV_per_atom": -0.726, "structure_is_from": "the Materials Project"}, {"formula": "Gd3CoSi2", "space_group": "Pnma", "share_of_atoms": 0.429, "formation_energy_eV_per_atom": -0.658, "structure_is_by_analogy": true}, {"formula": "GdCo3", "space_group": "R-3m", "share_of_atoms": 0.095, "formation_energy_eV_per_atom": -0.082, "structure_is_by_analogy": true}], "energy_above_that_mixture_meV_per_atom": -36}, "measured": ["The measured magnetic order of its Gd atoms is antiferromagnetic, by magnetic susceptibility, on a powder, at low temperature (Welter et al., Journal of Alloys and Compounds, 1994).", "The measured Néel temperature of its Gd atoms is 175 K, by magnetic susceptibility, on a powder (Welter et al., Journal of Alloys and Compounds, 1994).", "A real order can be non-collinear, or repeat over a longer distance than any of the few arrangements that are calculated."], "notes_on_the_results": {"notes": ["The formation energy is relative to ferromagnetic hcp Gd, ferromagnetic fcc Co (lower in r²SCAN than its usual form) and diamond Si.", "Learned potentials relaxed some other structures of this formula and put them higher, and DFT didn't calculate them. The nearest is in space group Pnma, and is estimated to lie about 65 meV per atom higher.", "The relaxed crystal is itself among the listed phases, one from the Materials Project, and the Materials Project or the COD lists a sample in its space group."]}, "run_times": {"relaxation_and_ground_state": ["r²SCAN single point, 10 runs (spin-polarised): from 7 s (6 atoms, 400 k-points, light settings) to 21 s (6 atoms, 810 k-points) on 4 vCPUs (AMD EPYC), summing to 2.2 min.", "r²SCAN single point, 5 runs (12 atoms, spin-polarised): from 8 s (200 k-points, light settings) to 15 s (484 k-points) on 16 vCPUs (AMD EPYC), summing to 57 s.", "r²SCAN relaxation, 3 runs (spin-polarised, 6 steps): from 12 s (6 atoms, 384 k-points) to 23 s (12 atoms, 200 k-points) on 16 vCPUs (AMD EPYC), summing to 56 s.", "r²SCAN single point with band energies (12 atoms, 484 k-points, bands at 123 k-points, spin-polarised): 26 s on 16 vCPUs (AMD EPYC).", "Together these used 46 vCPU-minutes."]}}